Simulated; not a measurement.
{"formula": "Ti4V2Mo", "space_group": "R-3m", "property": "electric field gradients and quadrupole couplings", "method": {"name": "r²SCAN", "program": "dft", "known_error": "In our tests on 74 crystals, none a known magnet or with a U, 83 quadrupole couplings lay typically 10% from the measured ones, but small ones can be far off, and in four salts with nearly degenerate d orbitals Fe's Mössbauer splittings were mostly 1.6 to 3 times too large."}, "notes": ["The gradients are for atoms at rest. Vzz is the tensor's principal value of largest size. A coupling is the size of eQVzz/h, for the isotope's tabulated quadrupole moment Q (Stone, IAEA, INDC(NDS)-0833, 2021). A site's number counts its element's sites in the structure's order.", "The gradients are those of the magnetic state, whose order, uneven filling of the orbitals or slight distortion can give a site a gradient or an asymmetry that the structure's symmetry forbids. Where it makes a site's atoms differ, the largest is given. An NQR line leaves out the hyperfine field of that order, which would split it.", "The remaining notes are on the crystal's structure and ground state.", "r²SCAN can give a metal moments that are too large, or that the real one lacks, and can choose the wrong order."], "caution": "Some of these results are doubtful; see the notes after them.", "structure": {"cell": {"a": 4.37, "c": 20.333}, "sites": [["Ti", "6c", 0, 0, 0.2896], ["Ti", "6c", 0, 0, 0.4332], ["V", "6c", 0, 0, 0.1449], ["Mo", "3a", 0, 0, 0]], "relaxed_in": "r²SCAN", "starting_structure": "a calculated one from the Alexandria database"}, "values": {"sites": {"Ti1": {"Vzz_1e21_V_per_m2": -1.89, "asymmetry": 0.0, "isotope": "49Ti", "quadrupole_coupling_size_MHz": 11.3, "highest_NQR_line_MHz": 2.42}, "Ti2": {"Vzz_1e21_V_per_m2": -1.96, "asymmetry": 0.0, "isotope": "49Ti", "quadrupole_coupling_size_MHz": 11.7, "highest_NQR_line_MHz": 2.51}, "V": {"Vzz_1e21_V_per_m2": -1.06, "asymmetry": 0.0, "Vzz_axis": "along c (along its bonds to Mo and Ti)", "isotope": "51V", "quadrupole_coupling_size_MHz": 1.34, "highest_NQR_line_MHz": 0.287}, "Mo": {"Vzz_1e21_V_per_m2": -8.11, "asymmetry": 0.0, "isotope": "95Mo", "quadrupole_coupling_size_MHz": 4.31, "highest_NQR_line_MHz": 1.29}}}, "ground_state": {"method": "r²SCAN", "program": "dft", "energy_above_hull_meV_per_atom": 28, "magnetic_order": "antiferromagnetic"}, "notes_on_the_results": {"notes": ["By Löwdin's projections, V's d orbitals hold 3.94 electrons, and dxy + dx²−y² − (dxz + dyz)/2 − dz² is +0.05, with z along the axis of Vzz. These counts move charge from anions to cations, so they compare only between sites with like neighbours, and to about 0.03 electron. A positive imbalance makes Vzz more positive, but uneven p orbitals, which aren't counted, often outweigh it.", "At Ti1, Ti2 and Mo, a coarser mesh of k-points may change the gradient by up to a quarter, or by 0.04 × 10²¹ V/m² where it is small."]}, "run_times": {"this_property": ["r²SCAN single point with electric field gradients, 2 runs (7 atoms, spin-polarised): 2.7 min (2,048 k-points) and 4.9 min (4,000 k-points) on 16 vCPUs (Intel Xeon).", "r²SCAN single point (7 atoms, 864 k-points, spin-polarised): 4.2 min on 4 vCPUs (Intel Xeon).", "Together these used 2.3 vCPU-hours."]}}